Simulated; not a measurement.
{"series": "Ni between the atoms in InP, at each charge, as a scatterer of heat", "what_changes": "the charge", "about": "These values are gathered from the members' own records, and the series may have further members that aren't given here. A pair of members is compared in the methods that have both. The methods disagree on it if two put it in opposite orders, each by more than any stated margin, and it's otherwise too close to tell if one is within that margin. Signs are counted likewise. A percentage is null where the mean size is within the margin. Agreement between methods doesn't show that they're right.", "quantities": [{"quantity": "the thermal resistivity that 1e20 defects per cm³ add at 300 K, in m K/kW", "methods_and_checks": ["Each value is from VASP's force constants in that method, our T-matrix for one defect, and phono3py's Boltzmann equation, with our own sum over the three lowest branches. HSE06 and PBEsol take part of their force constants from r²SCAN, so the three aren't independent. Scattering by free carriers is left out, and for dopants that give them the measured added resistivity is typically four times r²SCAN's. For other impurities r²SCAN's is typically off by a factor of 1.6, either way. Both missed our pass mark of 1.5. Defects nearly always lower the conductivity, so the tally of signs says little here."], "members": [{"member": "a charge of +1", "r²SCAN": 23.0}, {"member": "a charge of 0", "note": "It's rough in HSE06, for a reason that its own record gives.", "r²SCAN": 32.7, "HSE06": 31.3, "PBEsol": 29.8}]}, {"quantity": "the fall in the conductivity, as a mean over directions, at 300 K with 1e20 defects per cm³, in per cent", "methods_and_checks": ["Each value is from VASP's force constants in that method, our T-matrix for one defect, and phono3py's Boltzmann equation, with our own sum over the three lowest branches. HSE06 and PBEsol take part of their force constants from r²SCAN, so the three aren't independent. Scattering by free carriers is left out, and for dopants that give them the measured added resistivity is typically four times r²SCAN's. For other impurities r²SCAN's is typically off by a factor of 1.6, either way. Both missed our pass mark of 1.5. Defects nearly always lower the conductivity, so the tally of signs says little here."], "members": [{"member": "a charge of +1", "r²SCAN": 59.3}, {"member": "a charge of 0", "note": "It's rough in HSE06, for a reason that its own record gives.", "r²SCAN": 67.5, "HSE06": 68.7, "PBEsol": 61.0}]}]}